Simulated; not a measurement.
{"formula": "CsInTe2", "space_group": "C2/c", "property": "relaxed structure and ground state", "method": {"name": "r²SCAN0", "program": "dft", "in_general": "The crystal is relaxed with density functional theory in a plane-wave PAW code, using r²SCAN0, a hybrid of r²SCAN with a quarter of exact exchange, with spin. DFT starts from a learned potential's guess (PET-MAD or PET-OMat) where that lies near the starting structure, and from the starting structure too where the guess goes far. A few collinear magnetic orders are tried wherever a moment survives, and the relaxation keeps the starting symmetry unless such an order lowers it. All this is at 0 K, for perfectly ordered crystals, without zero-point energy, spin–orbit coupling, a Hubbard U or long-range dispersion forces. Here r²SCAN relaxes each crystal first and searches its magnetic orders. r²SCAN0 then relaxes it again on a coarser k-mesh, and its energy is corrected to the usual mesh by the change that r²SCAN shows between the two. In HSE06, where we tested it, that leaves an error of about 2 meV per atom in an insulator, and up to 20 in a metal. Where both functionals give a crystal no moments and a gap of over 0.15 eV, and r²SCAN shows that the coarser mesh displaces its structure, that is corrected in the same way.", "caveats": ["Here k is in the reciprocal axes of the conventional cell. r²SCAN0 is meant for wide gaps. In our tests, those that it put under 5 eV were 0.8 eV too wide on average.", "Spin–orbit coupling, which is left out, may narrow this gap. In our tests on 257 tellurides, pooled over methods from PBE and r²SCAN to hybrids and G₀W₀, it took 0.2 eV off the gap in the median, and up to 0.6."]}, "structure": {"cell": {"a": 12.499, "b": 12.5, "c": 18.224, "beta": 99.86}, "sites": [["Cs", "8f", 0.0358, 0.1869, 0.3954], ["Cs", "8f", 0.2159, 0.4369, 0.1119], ["In", "8f", 0.1028, 0.1882, 0.6654], ["In", "8f", 0.1453, 0.4365, 0.8337], ["Te", "4e", 0, 0.4246, 0.25], ["Te", "4e", 0, 0.9501, 0.25], ["Te", "8f", 0.0459, 0.3125, 0.9297], ["Te", "8f", 0.2052, 0.0616, 0.5712], ["Te", "8f", 0.2374, 0.1875, 0.2507]], "relaxed_in": "r²SCAN0", "starting_structure": "a measured one from the Crystallography Open Database", "before_relaxation": {"space_group": "C2/c", "cell": {"a": 12.355, "b": 12.362, "c": 18.105, "beta": 99.89}, "sites": [["Cs", "8f", 0.0361, 0.1874, 0.3966], ["Cs", "8f", 0.2154, 0.4372, 0.1108], ["In", "8f", 0.1031, 0.1877, 0.6654], ["In", "8f", 0.1458, 0.4369, 0.8336], ["Te", "4e", 0, 0.4222, 0.25], ["Te", "4e", 0, 0.9527, 0.25], ["Te", "8f", 0.0461, 0.3127, 0.9304], ["Te", "8f", 0.2049, 0.0614, 0.5698], ["Te", "8f", 0.235, 0.1878, 0.2507]]}}, "values": {"volume_Å3_per_atom": 43.83, "density_g_per_cm3": 4.76, "formation_energy_eV_per_atom": -1.029, "band_gap_eV": 3.22, "least_direct_gap_eV": 3.22, "magnetic_order": "none"}, "measured": ["Measured at an unlisted temperature: a = 12.355 Å, b = 12.362 Å, c = 18.105 Å and β = 99.89° (Lin et al., Inorganic Chemistry, 2013; COD 4336326). The relaxed volume is 3.0% larger. In the measured cell, the relaxed fractional coordinates put every atom within 0.04 Å of its measured place."], "notes_on_the_results": {"notes": ["Relaxed CsInTe₂: space group C2/c, 32 atoms in the primitive cell, 43.83 Å³ per atom, 4.76 g/cm³", "Neighbours: Cs1 has 8 Te (6 at 3.84 to 3.96 and 2 at 4.44 to 4.48 Å) and 2 Cs at 4.42 Å. Cs2 has 8 Te at 3.94 to 4.50 Å and 2 Cs at 4.42 Å. In1 and In2 have 4 Te at 2.77 to 2.80 Å [InTe₄ tetrahedron, angles 104 to 114°]. Te1, Te2 and Te5 have 2 In at 2.77 Å (103° apart) and 4 Cs at 3.95 to 4.00 Å. Te3 and Te4 have 2 In at 2.79 to 2.80 Å (104 to 105° apart) and 4 Cs (2 at 3.84 to 3.96 and 2 at 4.44 to 4.50 Å).", "Formation energy: −1.029 eV per atom, from bcc Cs (space group Im-3m), tetragonal In (space group I4/mmm) and trigonal Te (space group P3_121).", "Magnetism: no moments.", "r²SCAN had relaxed the crystal to 44.48 Å³ per atom.", "Band gap (r²SCAN0): 3.22 eV, direct, at Γ. The valence bands are as high at the zone-boundary point k = (0.5, 0.5, 0), to within 0.01 eV. Spin–orbit coupling, which is left out, may narrow this gap. In our tests on 257 tellurides, pooled over methods from PBE and r²SCAN to hybrids and G₀W₀, it took 0.2 eV off the gap in the median, and up to 0.6. On this structure r²SCAN's gap is 1.94 eV, and direct. Here k is in the reciprocal axes of the conventional cell. r²SCAN0 is meant for wide gaps. In our tests, those that it put under 5 eV were 0.8 eV too wide on average."]}, "run_times": {"this_calculation": ["The learned potential PET-MAD, first guess at the structure, which DFT may not use (32 atoms): 13 s on 4 vCPUs (AMD EPYC).", "r²SCAN single point, 2 runs (32 atoms): 46 s (30 k-points) and 54 s (9 k-points, spin-polarised) on 16 vCPUs (Intel Xeon).", "r²SCAN single point (32 atoms, 9 k-points): 20 s on 4 vCPUs (AMD EPYC).", "r²SCAN relaxation, 2 runs (32 atoms): 23 s (9 k-points, 6 steps) and 72 s (30 k-points, 2 steps) on 16 vCPUs.", "r²SCAN0 relaxation (32 atoms, 9 k-points, 5 steps): 3.5 min on 32 vCPUs (AMD EPYC).", "r²SCAN single point with band energies, 2 runs (32 atoms, 9 k-points): 36 s (bands at 28 k-points) and 60 s (bands at 46 k-points) on 16 vCPUs (Intel Xeon).", "r²SCAN0 single point with band energies (32 atoms, 4 k-points, bands at 1 k-point): 51 s on 32 vCPUs (Intel Xeon).", "Together these used 3.7 vCPU-hours."]}}